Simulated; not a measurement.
{"material": "amorphous B₃₇H₃₂C₃₁ at 2.208 g/cm³", "nominal_atomic_percent": {"B": 37.0, "C": 31.0, "H": 32.0}, "how_its_cells_were_made": "Learned potentials (NEPs) cooled 6 melts of about 129 atoms (starting temperature 3400 to 3600 K) at 7.4 to 31 K/ps, at the stated density. Of several coolings of each, the amorphous one of lowest energy was annealed by the learned potential PET-MAD. The amorphous ones were 6 from NEP89. VASP, in r²SCAN+rVV10 without spin, then relaxed each glass's atoms at 0 K. Springs hindered gas molecules from forming while it was hot. The density is an input. So fast a quench leaves far more dangling bonds than a real film has, and the composition may really crystallise or unmix.", "cell": "Number 3 of 6. One cell's values scatter about the glass's.", "atoms_in_the_cell": {"B": 49, "C": 40, "H": 41}, "structure": {"method": "A learned potential's quench, last relaxed in r²SCAN+rVV10 by our DFT code.", "cubic_cell_side_angstrom": 9.247, "positions_angstrom": {"B": [[4.0, 3.79, 3.25], [5.36, 3.28, 1.11], [7.71, 5.93, 0.86], [9.19, 6.24, 9.19], [6.55, 8.31, 7.47], [2.8, 3.25, 7.75], [0.25, 5.94, 2.61], [3.62, 5.37, 1.27], [3.57, 8.06, 4.04], [3.32, 4.6, 6.1], [0.15, 8.43, 0.94], [7.6, 0.36, 1.11], [7.82, 6.38, 2.45], [5.78, 1.89, 1.91], [3.73, 6.92, 7.73], [6.0, 8.0, 2.79], [2.5, 7.79, 8.44], [5.21, 0.59, 4.42], [0.96, 4.82, 0.06], [4.15, 6.02, 6.37], [4.96, 9.13, 6.92], [3.9, 7.85, 0.03], [1.49, 5.83, 1.33], [4.57, 0.84, 2.64], [3.66, 2.08, 5.74], [7.22, 2.27, 3.09], [8.21, 4.78, 2.17], [4.13, 6.96, 1.37], [0.54, 8.16, 7.14], [0.61, 4.38, 1.72], [7.28, 2.93, 0.81], [4.21, 5.93, 4.08], [4.37, 6.1, 9.12], [5.51, 0.33, 1.02], [1.29, 4.03, 7.78], [8.4, 4.03, 4.36], [8.21, 8.61, 7.85], [8.63, 4.52, 0.46], [5.64, 0.06, 8.41], [1.84, 8.8, 5.95], [1.25, 2.14, 7.56], [5.13, 7.47, 6.53], [6.17, 4.39, 4.0], [7.0, 3.7, 7.82], [4.21, 0.21, 8.98], [1.87, 1.05, 0.68], [7.51, 3.66, 6.16], [2.51, 7.79, 1.1], [5.26, 3.14, 7.41]], "C": [[7.43, 1.74, 1.7], [6.82, 6.9, 3.56], [5.13, 6.49, 5.37], [8.99, 7.08, 7.86], [7.57, 7.43, 4.79], [5.8, 5.91, 4.17], [3.13, 1.27, 9.01], [4.55, 4.37, 1.93], [0.45, 6.39, 4.11], [9.02, 3.64, 5.61], [3.91, 3.28, 6.63], [1.23, 0.36, 2.79], [0.79, 4.54, 6.32], [4.95, 2.97, 8.9], [7.47, 3.86, 3.27], [1.57, 8.99, 1.42], [6.83, 1.17, 4.21], [5.17, 3.21, 4.13], [6.57, 8.57, 1.48], [6.64, 2.6, 6.75], [4.28, 0.66, 5.73], [3.11, 9.04, 5.17], [8.96, 0.21, 6.57], [1.86, 8.88, 7.65], [8.99, 7.73, 4.49], [1.96, 4.79, 5.32], [8.0, 3.37, 8.86], [4.82, 8.72, 3.43], [8.57, 0.08, 9.23], [1.84, 6.19, 4.64], [0.28, 1.51, 6.57], [2.08, 0.97, 8.04], [2.92, 6.69, 3.61], [2.74, 6.47, 2.07], [8.91, 7.02, 1.42], [5.58, 1.93, 3.53], [6.85, 4.89, 6.9], [3.46, 2.74, 9.05], [0.39, 8.53, 5.58], [0.28, 2.23, 5.29]], "H": [[5.37, 5.05, 2.17], [8.96, 8.34, 3.6], [8.59, 6.45, 7.09], [2.68, 0.46, 4.41], [8.71, 2.62, 8.55], [1.84, 1.25, 2.99], [7.54, 6.65, 5.54], [0.3, 5.5, 6.46], [6.51, 3.92, 1.08], [6.75, 6.15, 0.23], [7.24, 0.28, 3.74], [8.96, 1.71, 4.53], [7.28, 5.81, 7.19], [5.85, 5.01, 6.48], [7.07, 8.29, 5.22], [9.06, 5.67, 4.67], [3.35, 5.28, 9.18], [4.94, 3.07, 5.16], [6.86, 1.56, 6.93], [0.2, 0.74, 2.79], [1.29, 2.33, 4.89], [6.28, 7.09, 7.24], [5.07, 6.97, 2.07], [7.1, 1.4, 5.21], [2.47, 4.51, 7.85], [2.9, 3.34, 3.24], [5.43, 1.97, 8.7], [1.22, 2.01, 0.92], [5.36, 5.53, 8.88], [1.35, 8.92, 3.59], [1.05, 3.45, 2.31], [3.53, 1.38, 2.48], [6.74, 7.73, 0.84], [3.07, 3.17, 0.73], [2.83, 2.22, 4.91], [6.15, 8.12, 8.67], [1.99, 6.86, 5.5], [2.4, 6.66, 7.83], [1.89, 4.03, 4.54], [9.13, 0.98, 9.02], [3.79, 4.74, 4.25]]}}, "density": {"method": "It's an input.", "g_per_cm3": 2.21}, "pressure": {"method": "The static pressure at that density, in r²SCAN+rVV10 by our DFT code.", "known_error": "It was within 1.5 GPa of VASP's in 19 films. It depends on the quench, and isn't a prediction of a deposited film's stress.", "caution": "Some of these results are doubtful; see the notes after them.", "gpa": 17.7, "notes_on_the_results": {"caution": ["At this density the quenched network is strongly compressed, so the values below aren't those of a film that is free of stress."]}}, "thermal_conductivity": {"method": "Calculated by the harmonic theory of Allen and Feldman, in r²SCAN+rVV10 without spin, by our plane-wave PAW DFT code. That relaxed the cell's atoms again at its volume, to 0.003 eV/Å, and found its force constants by perturbation theory, at 500 eV and the k-point (¼, ¼, ¼). They were interpolated to 4×4×4 wavevectors, with the long-ranged forces of the Born charges. A mode's diffusivity sums its couplings to the others by the heat flux, and we gave that sum's delta function a Gaussian's standard deviation of 2.3 meV, which is four spacings of the lower half of the modes. The modes have Bose–Einstein statistics, and the structure is frozen at every temperature. Anharmonicity, the long free paths of sound waves, any electrons' heat and a film's interfaces are left out.", "known_error": "It failed its check, and can read far too low. For 17 films of silicon nitride, silicon and carbon at room temperature, it gave a median 0.7 of the measured value, and 0.4 to 1.0 for eight in ten. It told them apart no better than one constant does. Hydrogenated silicon came out at a third of the measured value, and a bulk diamond-like carbon at under a tenth. Three carbon films read 0.8 to 1.5 at room temperature, and 0.4 to 0.9 at 100 K.", "cautions": ["Some of these results are doubtful; see the notes after them."], "at_300_k_w_per_m_k": 1.33, "along_x_y_and_z_at_300_k_w_per_m_k": [1.35, 1.35, 1.31], "by_temperature_w_per_m_k": {"100 K": 0.419, "150 K": 0.71, "200 K": 0.961, "250 K": 1.17, "300 K": 1.33, "400 K": 1.57, "500 K": 1.73, "600 K": 1.83}, "notes_on_the_results": {"cautions": ["In this cell, halving or doubling the Gaussian changes the value at 100 K by 24%."]}}, "dielectric_response": {"method": "Perturbation theory in r²SCAN+rVV10 by our DFT code, on a shifted 2×2×2 mesh, with the ions' part from the harmonic modes at Γ. One soft mode can dominate that part in a cell.", "known_error": "These weren't checked against measurements, and defect levels in a quenched cell's gap can inflate them. In 16 cells the electronic constant was a median 7% above that of a method in VASP, and the static one 11%.", "electronic_dielectric_constant": 8.36, "static_dielectric_constant": 10.8, "mean_born_charges_e": {"B": 0.78, "C": -0.86, "H": -0.09}}, "run_times": ["r²SCAN+rVV10 relaxation, perturbation theory with a field and Allen–Feldman sums in our DFT code (130 atoms): 687 s on 16 vCPUs (AMD EPYC)."]}